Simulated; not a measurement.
{"material": "amorphous Mo₅₁Si₄₉", "nominal_atomic_percent": {"Mo": 51.0, "Si": 49.0}, "how_its_cells_were_made": "The learned potential PET-MAD-S 1.6 cooled 6 melts of about 100 atoms (starting temperature 2000 to 2300 K) at 22 to 26 K/ps, with its pressure corrected to DFT's, to 45% of their starting temperature, and then to 300 K in a few ps. VASP, in r²SCAN at one k-point, without spin, then relaxed each glass's atoms and volume at 0 K. So fast a quench leaves more disorder than a real glass has, and the composition may really crystallise or unmix.", "cell": "Number 4 of 5. One cell's values scatter about the glass's.", "atoms_in_the_cell": {"Mo": 51, "Si": 49}, "structure": {"method": "A learned potential's quench, relaxed in r²SCAN by VASP.", "cubic_cell_side_angstrom": 11.297, "positions_angstrom": {"Mo": [[10.3, 10.65, 9.81], [9.8, 1.8, 11.19], [8.97, 6.51, 3.3], [4.27, 10.28, 10.29], [5.67, 3.77, 2.94], [5.53, 2.93, 11.18], [7.59, 7.91, 7.5], [10.9, 2.31, 4.95], [9.4, 4.88, 0.78], [7.61, 1.85, 1.31], [11.03, 7.51, 1.69], [5.45, 9.4, 6.14], [3.27, 7.23, 6.56], [2.88, 4.41, 0.21], [0.87, 6.13, 7.87], [1.6, 4.78, 5.11], [8.7, 3.36, 6.69], [7.0, 10.54, 2.49], [2.27, 7.14, 3.74], [0.72, 6.2, 10.56], [6.79, 8.88, 11.16], [1.01, 1.9, 1.29], [10.36, 8.76, 7.28], [4.06, 10.83, 3.85], [0.41, 4.76, 2.32], [8.47, 10.26, 5.37], [4.05, 2.61, 6.99], [6.74, 0.96, 7.01], [3.14, 1.61, 10.79], [1.78, 8.7, 8.98], [3.68, 2.14, 4.34], [9.87, 4.26, 9.14], [2.35, 8.7, 0.82], [5.33, 5.34, 7.71], [2.55, 0.58, 8.36], [4.34, 5.07, 5.04], [8.04, 1.91, 4.12], [1.59, 3.52, 8.89], [7.52, 6.13, 10.05], [7.21, 0.42, 10.0], [1.19, 0.4, 3.86], [5.09, 7.69, 8.76], [9.97, 6.17, 6.3], [6.65, 3.33, 8.57], [11.09, 1.65, 7.75], [7.37, 5.01, 5.31], [10.96, 8.91, 4.29], [2.89, 11.27, 1.58], [11.21, 10.48, 1.48], [4.65, 6.69, 1.85], [2.27, 9.83, 5.82]], "Si": [[9.96, 6.76, 8.96], [2.94, 4.82, 7.23], [3.1, 4.77, 2.85], [5.67, 1.34, 2.94], [8.77, 8.63, 9.73], [2.1, 6.39, 1.35], [8.7, 10.81, 0.61], [6.34, 0.01, 4.79], [3.63, 2.58, 1.75], [6.36, 6.23, 3.52], [1.54, 2.84, 3.48], [3.77, 9.67, 7.88], [1.81, 9.46, 3.1], [11.25, 3.97, 6.89], [9.91, 0.23, 3.47], [8.49, 10.39, 7.95], [8.07, 4.19, 2.81], [2.96, 6.22, 9.31], [7.93, 3.47, 10.62], [6.99, 8.07, 2.21], [4.78, 9.4, 1.71], [0.71, 1.46, 10.05], [9.86, 4.44, 4.53], [0.94, 7.67, 6.01], [5.79, 7.02, 5.9], [8.79, 1.78, 8.72], [1.62, 10.64, 10.7], [6.23, 9.96, 8.55], [10.99, 10.96, 5.77], [11.27, 6.42, 4.11], [9.97, 2.72, 2.26], [5.46, 0.46, 0.58], [11.25, 8.63, 10.83], [0.28, 3.8, 11.12], [9.13, 1.04, 6.29], [9.17, 9.26, 2.63], [4.06, 3.67, 9.29], [5.04, 5.6, 10.61], [0.57, 10.57, 7.88], [6.69, 4.99, 0.96], [4.21, 0.28, 6.27], [4.38, 7.92, 11.03], [5.03, 1.27, 9.02], [8.74, 7.32, 0.69], [7.98, 5.45, 7.79], [1.83, 1.39, 6.13], [6.05, 2.97, 5.56], [8.51, 7.88, 5.23], [4.37, 8.26, 4.21]]}}, "density": {"method": "The volume that VASP's r²SCAN gave after the learned potential's quench.", "known_error": "Against 31 measured amorphous metals it was 3% high on average, and its root-mean-square error in a change was 9%.", "g_per_cm3": 7.22}, "resistivity": {"method": "Calculated by the Kubo–Greenwood formula, in r²SCAN without spin, by our plane-wave PAW DFT code, at 500 eV on a shifted 3×3×3 mesh. The formula's delta function is broadened to a half-width of 0.1 eV at 1/e of its height. The conductivity is averaged over the axes. The structure is VASP's relaxed one, with no thermal motion, so the temperature enters only by the Fermi function. Spin–orbit coupling, localisation beyond the cell, and a real sample's impurities, voids and surfaces are left out.", "known_error": "It narrowly missed our bar on 93 measured amorphous metals with under 40% of Mn, Fe and Co. It was about 10% low on average, and the root-mean-square error of the logarithm was 26% (32% among films), against 53% for one constant. By a split made afterwards, the 71 that are based on transition metals give 21% against 28%, with 83% of clearly different pairs in the right order, where our bar is 85%. All ten that measure over 300 µΩ cm came out at 0.4 to 0.7 of that. Only one of the 93 held nitrogen, and none was a boride or phosphide of an early transition metal.", "at_300_k_microohm_cm": 195.0, "at_other_broadenings_microohm_cm": {"0.05 eV": 212.0, "0.2 eV": 183.0, "0.4 eV": 181.0}, "notes_on_the_results": {"cautions": ["Among the checked alloys that were calculated at 100 to 200 µΩ cm, one constant did as well as this method (22%), so a small difference from another such alloy may not be real."]}}, "density_of_states": {"method": "Our sums over the same levels, in r²SCAN without spin, by our plane-wave PAW DFT code, each broadened by exp(−x²/s²) with s = 0.15 eV, and counting both spins.", "known_error": "It wasn't checked against measurements. A measured Sommerfeld coefficient is larger than the bare one, by the electrons' coupling to vibrations and spins.", "at_the_fermi_level_per_ev_and_atom": 0.56}, "run_times": ["r²SCAN ground state and Kubo–Greenwood sums in our DFT code (100 atoms): 120 s on 16 vCPUs (AMD EPYC)."]}